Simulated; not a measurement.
{"formula": "GeV3O9", "space_group": "Cc", "property": "Bader charges", "method": {"name": "r²SCAN+U (U = 1 eV on V), with Bader's analysis of the density", "program": "our DFT code", "known_error": "In our tests on over 100 crystals, our DFT code's and VASP's mean charges of an element differed by 0.01 e in the median, and by about 0.3 e at most, in perchlorates, where our DFT code's match a calculation with all the electrons."}, "notes": ["Sites are numbered by element in the order of the structure's list, and are given only where an element's atoms differ by 0.05 e or more.", "A Bader charge is not an oxidation state: in a salt it's usually smaller, and in an alloy it also counts how the atoms share the space.", "Our own script averages the atoms' charges, and gives any maximum of the density on a bond between two like atoms of a non-metal or metalloid to those atoms.", "The remaining notes are on the crystal's structure and ground state.", "r²SCAN+U can choose the wrong magnetic order, or give one to a crystal that really has none.", "A U can give moments to a compound with one d electron that really has none, as it does the metal SrVO₃, and VO₂, whose ions really pair."], "caution": "The crystal's structure or ground state is in some doubt; see the notes after the results.", "structure": {"cell": {"a": 13.851, "b": 6.866, "c": 9.884, "beta": 126.35}, "sites": [["Ge", "4a", 0, 0.2456, 0], ["V", "4a", 0.1199, 0.4023, 0.8116], ["V", "4a", 0.2525, 0.0196, 0.7529], ["V", "4a", 0.3738, 0.3994, 0.6811], ["O", "4a", 0.0108, 0.3586, 0.8379], ["O", "4a", 0.0848, 0.4554, 0.1475], ["O", "4a", 0.144, 0.1157, 0.0877], ["O", "4a", 0.188, 0.1707, 0.8139], ["O", "4a", 0.2508, 0.499, 0.504], ["O", "4a", 0.3257, 0.1645, 0.6955], ["O", "4a", 0.3542, 0.1287, 0.4131], ["O", "4a", 0.4156, 0.4678, 0.3511], ["O", "4a", 0.4866, 0.3719, 0.661]], "relaxed_in": "r²SCAN+U (U = 1 eV on V)", "starting_structure": "a calculated one from the Alexandria database"}, "values": {"mean_charges_e": {"Ge": 2.63, "V": 2.29, "O": -1.06}, "charges_of_unlike_sites_e": {"V1": 2.22, "V2": 2.33, "V3": 2.32, "O1": -1.08, "O2": -1.09, "O3": -1.07, "O4": -1.03, "O5": -1.02, "O6": -1.03, "O7": -1.07, "O8": -1.05, "O9": -1.05}, "mean_basin_volumes_Å3": {"Ge": 6.0, "V": 8.0, "O": 16.8}}, "ground_state": {"method": "r²SCAN+U", "program": "our DFT code", "energy_above_hull_meV_per_atom": 54, "magnetic_order": "ferromagnetic", "kind_of_order_is_decided_in_this_method": false}, "notes_on_the_results": {"notes": ["The basins leave out 4% of the cell, where the density is under 0.001 electrons per bohr³.", "The remaining notes are on the crystal's structure and ground state.", "The magnetic order is undecided, since the lowest states are too close to rank with confidence."]}, "run_times": {"this_property": ["Our DFT code, r²SCAN+U single point with Bader charges (26 atoms, 108 k-points, spin-polarised): 68 s on 16 vCPUs (AMD EPYC)."]}}